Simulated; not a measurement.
{"formula": "ZnMnTe2", "space_group": "R3m", "property": "magnetocrystalline anisotropy and orbital moments", "method": {"name": "r²SCAN with spin–orbit coupling, in the projected form, by second variation", "program": "dft", "known_error": "On insulators with first-row d³ or high-spin d⁵ ions in our tests, it missed the measured anisotropy by up to 0.35 meV per magnetic atom. On eight of those in the DFT code, second variation missed by up to 0.13 meV, which was half of that crystal's measured value, and gave the wrong sign for one with a tiny anisotropy. r²SCAN has no unique form for spins that can tilt. On 60 random magnets with small cells, in the DFT code but with older PAW data and coarser k-meshes, the spin–orbit part in its multicollinear form, which we trust less, differed from the projected form's by a median of 21%, and had the other sign for 6. In the projected form, second variation came within 10% of self-consistent runs for 56 of the 58 of those that had both."}, "notes": ["These values belong to the calculated collinear order, which may well not be the real one, and another order would have others.", "The anisotropy is for 0 K, and includes the dipolar energy. We haven't tested the orbital moments against measurements.", "The remaining notes are on the crystal's structure and ground state.", "A non-collinear magnetic order, of which none was calculated, may be lower.", "Without a U, the gap in r²SCAN+rVV10 of a compound with moments on an open d shell can be several times too narrow.", "With spin–orbit coupling a gap in r²SCAN+rVV10 is usually too narrow, so it needn't be nearer the real one than the gap without.", "r²SCAN+rVV10 can choose the wrong magnetic order, or give one to a crystal that really has none."], "caution": "The crystal's structure or ground state is in some doubt; see the notes after the results.", "structure": {"cell": {"a": 4.35, "c": 21.595}, "sites": [["Zn", "3a", 0, 0, 0], ["Mn", "3a", 0, 0, 0.499], ["Te", "3a", 0, 0, 0.3731], ["Te", "3a", 0, 0, 0.8777]], "relaxed_in": "r²SCAN+rVV10", "starting_structure": "a calculated one from the Alexandria database"}, "values": {"anisotropy_constant_MJ_per_m3": 0.099, "anisotropy_energy_meV_per_magnetic_atom": 0.073, "easy_axis": "[1 0.50 0.40]", "hard_axis": "[1 0.50 −0.08]", "direction_is_clear_of_the_known_error": false, "orbital_moments_μB": {"spins along [1 0.50 0.40]": {"Mn": 0.029}, "spins along b": {"Mn": 0.025}}}, "ground_state": {"method": "r²SCAN+rVV10", "program": "dft", "energy_above_hull_meV_per_atom": 26, "magnetic_order": "antiferromagnetic"}, "notes_on_the_results": {"notes": ["In the calculated order, spins are opposed in 2/3 of the Mn–Mn pairs at 4.35 Å. The real crystal's pattern can be another.", "Spin–orbit coupling is added to the collinear state by second variation. In r²SCAN the spin moments within atomic spheres are Mn ±4.32 μB. Without spin–orbit coupling, and on a rough k-mesh, the gap is about 1.7 eV.", "The easiest direction comes out as [1 0.50 0.40]. Spins along b cost 0.073 meV per magnetic atom more, and along [1 0.50 −0.08], the hardest, 0.223. The barrier between the first two is K = 0.099 MJ/m³. In our tests on insulators semilocal functionals have missed by as much as this K, so which direction is easiest is in some doubt. The order has less symmetry than the crystal, and this is for the domain whose spins are reversed by the shortest step along [110] and kept by that along b.", "In meV per magnetic atom, the energy along b less that along [1 0.50 0.40] is made of +0.096 from spin–orbit coupling in second variation and −0.023 from the dipolar fields between the atoms (without a sample's shape). Half the change in each element's spin–orbit energy is Zn +0.004, Mn +0.058, Te +0.030. That splits what two elements cause together equally between them, and would add up to the first part if second order were exact.", "Orbital moments are means over a site's atoms, projected on orthogonalised (Löwdin) atomic orbitals, in second variation, and positive where parallel to the atom's spin.", "The dipolar part is summed over the spin density of the run without spin–orbit coupling. It leaves out each atom's field on itself, taking an atom to be all the points that lie nearest to it.", "In its projected form, r²SCAN sees the spin density only along the direction that is being tested, so a tilt of the spins away from that direction has no exchange field.", "The finest k-mesh has 384 points, with a smearing of 0.05 eV. The directions are compared by their free energies at that smearing. The PAW data and the cutoff, of 528 eV, are the defaults of the DFT code.", "The remaining notes are on the crystal's structure and ground state.", "In its magnetic order, a distortion strains the crystal by up to 0.4%, which is averaged out in the structure that is given."]}, "run_times": {"this_property": ["r²SCAN single point (8 atoms, 48 k-points, spin-polarised): 12 s on 4 vCPUs (Intel Xeon).", "NumPy and SciPy, dipolar sum over the spin density: 3 s on 4 vCPUs (Intel Xeon).", "r²SCAN single point with force-theorem magnetic anisotropy, continued from the converged state, 2 runs (8 atoms, 48 k-points, spin-polarised): 49 s and 2.2 min (384-point k-mesh for the non-self-consistent bands) on 4 vCPUs (Intel Xeon).", "Together these used 13 vCPU-minutes."]}}